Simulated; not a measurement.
{"formula": "LaPt3Ga4", "space_group": "P4/mmm", "property": "surface energy and work function", "of": {"face": "(1 0 0)", "termination": "half a plane of Pt2Ga2, with LaPtGa2 at 2.12 Å beneath it as cut"}, "method": {"name": "r²SCAN on a slab", "program": "dft", "known_error": "In our r²SCAN tests, work functions were 0.2 eV too low on average and up to 0.7 (37 faces of 16 crystals), and five elements' mean surface energies within 21% of measurement; compounds' are untested."}, "notes": ["The surface stress is rough: in our test on one face of a metal, it went from 0.8 to 1.9 N/m with the mesh and the thickness.", "The cut leaves half of one plane on each side, and a face that ends in a whole plane can have very different values.", "The cut breaks 14.0 Ga–Ga (2.89 to 3.00 Å), 11.2 La–Pt (3.29 Å), 11.2 Pt–Ga (2.54 to 2.57 Å), 5.6 La–Ga (3.48 Å) and 2.8 Pt–Pt (2.72 Å) bonds per nm², for the two new faces together.", "The slab is bare and stoichiometric. A learned potential (PET-OMat) chose its cut and starting positions, from which r²SCAN relaxed it. A reconstruction may have been missed, and no other thickness was tried.", "The values leave out spin–orbit coupling."], "structure": {"cell": {"a": 4.243, "c": 8.409}, "sites": [["La", "1a", 0, 0, 0], ["Pt", "1b", 0, 0, 0.5], ["Pt", "2h", 0.5, 0.5, 0.1617], ["Ga", "4i", 0, 0.5, 0.3279]], "relaxed_in": "r²SCAN", "starting_structure": "a calculated one from the Alexandria database", "slab": {"atoms": 24, "thickness_A": 12.7, "surface_cell": {"a": 4.24, "b": 8.41, "gamma": 90.0}}}, "values": {"surface_energy_J_per_m2": 1.27, "work_function_eV": 4.36, "tensile_surface_stress_averaged_over_directions_N_per_m": 0.3, "outer_atoms_move_out_from_slab_middle_A": {"Pt": -0.53, "Ga": -0.18}}, "ground_state": {"method": "r²SCAN", "program": "dft", "energy_above_hull_meV_per_atom": 31, "magnetic_order": "none"}, "notes_on_the_results": {"notes": ["Another cut of this face gives 1.19 J/m², as the mean of its two sides."]}, "run_times": {"this_property": ["The learned potential PET-OMat, first guess at the structure, which DFT may not use (8 atoms): 9 s on 4 vCPUs (AMD EPYC).", "The learned potential PET-OMat, screening and relaxations of candidate slabs, 3 runs (at most 112 atoms): from 29 s (1 face) to 4.3 min (12 faces) on 16 vCPUs, summing to 5.3 min.", "r²SCAN relaxation in a fixed cell, 5 runs (cell with vacuum): from 19 s to 81 s (both of those: 32 atoms, 36 k-points, 5 steps) on 16 vCPUs, summing to 3.4 min.", "r²SCAN single point, 6 runs: from 19 s (16 atoms, 648 k-points) to 99 s (32 atoms, 65 k-points, cell with vacuum) on 16 vCPUs (Intel Xeon), summing to 5.2 min.", "r²SCAN single point, 3 runs (8 atoms): from 28 s (1,352 k-points) to 69 s (1,430 k-points) on 4 vCPUs (Intel Xeon), summing to 2.4 min.", "Together these used 3.9 vCPU-hours.", "These runs were for 5 cuts of its faces together."]}}